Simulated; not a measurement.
{"formula": "CaRuB4", "space_group": "Pbam", "property": "electric field gradients and quadrupole couplings", "method": {"name": "r²SCAN", "program": "dft", "known_error": "In our tests on 74 crystals, 83 quadrupole couplings of various elements lay typically 10% from the measured ones, and within 25% four times in five, though small ones can be far off."}, "notes": ["The gradients are for atoms at rest. Vzz is the tensor's principal value of largest size. A coupling is the size of eQVzz/h, for the isotope's tabulated quadrupole moment Q (Stone, IAEA, INDC(NDS)-0833, 2021). A site's number counts its element's sites in the structure's order."], "caution": "Some of these results are doubtful; see the notes after them.", "values": {"sites": {"Ca": {"Vzz_1e21_V_per_m2": -0.91, "asymmetry": 0.85, "isotope": "43Ca", "quadrupole_coupling_size_MHz": 0.894, "highest_NQR_line_MHz": 0.177}, "Ru": {"Vzz_1e21_V_per_m2": -1.99, "asymmetry": 0.92, "isotope": "101Ru", "quadrupole_coupling_size_MHz": 22.1, "highest_NQR_line_MHz": 5.93}, "B1": {"Vzz_1e21_V_per_m2": 0.92, "asymmetry": 0.94, "Vzz_axis": "along c", "isotope": "11B", "quadrupole_coupling_size_MHz": 0.905, "highest_NQR_line_MHz": 0.515}, "B2": {"Vzz_1e21_V_per_m2": 0.84, "asymmetry": 0.42, "Vzz_axis": "along c", "isotope": "11B", "quadrupole_coupling_size_MHz": 0.82, "highest_NQR_line_MHz": 0.422}, "B3": {"Vzz_1e21_V_per_m2": -0.99, "asymmetry": 0.96, "Vzz_axis": "at 40° to its shortest bond (to B)", "isotope": "11B", "quadrupole_coupling_size_MHz": 0.969, "highest_NQR_line_MHz": 0.554}, "B4": {"Vzz_1e21_V_per_m2": -0.68, "asymmetry": 0.27, "Vzz_axis": "towards a neighbouring B", "isotope": "11B", "quadrupole_coupling_size_MHz": 0.664, "highest_NQR_line_MHz": 0.336}}}, "structure": {"cell": {"a": 5.963, "b": 11.548, "c": 3.523}, "sites": [["Ca", "4g", 0.1285, 0.1506, 0], ["Ru", "4g", 0.1337, 0.4131, 0], ["B", "4h", 0.0249, 0.6914, 0.5], ["B", "4h", 0.1124, 0.5468, 0.5], ["B", "4h", 0.1364, 0.9691, 0.5], ["B", "4h", 0.2152, 0.8156, 0.5]], "relaxed_in": "r²SCAN", "starting_structure": "a calculated one from the Alexandria database"}, "ground_state": {"method": "r²SCAN", "program": "dft", "energy_above_hull_meV_per_atom": 27, "magnetic_order": "none"}, "notes_on_the_results": {"notes": ["By Löwdin's projections, B1's p orbital along the axis of Vzz holds 0.79 electrons, and the two across it 0.86 each on average; B2's p orbital along the axis of Vzz holds 0.86 electrons, and the two across it 0.86 each on average; B3's p orbital along the axis of Vzz holds 0.90 electrons, and the two across it 0.81 each on average. These counts move charge from anions to cations, so they compare only between sites with like neighbours, and to about 0.03 electron. In our tests an imbalance of under 0.2 electron followed the gradient poorly.", "At Ca and Ru, a coarser mesh of k-points may change the gradient by up to a quarter, or by 0.04 × 10²¹ V/m² where it is small.", "Where the asymmetry is near 1, Vzz's sign and axis say little."]}, "run_times": {"this_property": ["r²SCAN single point with electric field gradients, 2 runs (24 atoms): 9 s (360 k-points) and 17 s (810 k-points) on 16 vCPUs.", "r²SCAN single point (24 atoms, 360 k-points): 28 s on 16 vCPUs (Intel Xeon).", "Together these used 14 vCPU-minutes."]}}